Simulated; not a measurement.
{"fragment": "CCHC", "formula": "C3H", "covered_by": "O*, 14 in the cell, or 13.9 a nm²", "face": "Rh(111)", "about": "Part of a network of reactions for the thermal atomic layer deposition of Rh on itself. The slab was cut from the crystal at rev-vdW-DF2's lattice (a = 3.811 Å), and is 6.6 Å thick, with its lowest 50% of atoms held. In rev-vdW-DF2's tests of this slab with Cl, CO and an adatom, a finer k-mesh than the energies' moved an energy of adsorption by up to 0.01 eV (0.6%), a wider cell (where the site was the same) by 0.04 eV (2.1%), and more held layers by 0.06 eV (3.0%), where the percentages are of those energies' mean size. The clean slab has no moment in rev-vdW-DF2, but r²SCAN+rVV10 has a magnetic state that is 3 meV an atom lower, which isn't used.", "method": "Plane-wave PAW DFT in our DFT code. rev-vdW-DF2 made the structures and vibrations, from starts that learned potentials proposed, and r²SCAN+rVV10, optB88-vdW and RPBE are single points on those structures. optB88-vdW is close kin to rev-vdW-DF2, so their agreement shows little. RPBE has no dispersion, so it binds large fragments too weakly, to the slab and to each other. A star marks what is adsorbed. Energies are electronic, with no zero-point energy unless they say so. PET-MAD ran with D3 dispersion. The slab is Rh64, with its lowest 32 atoms held, in a cell of 1.01 nm² by 22.5 Å, with a dipole correction. Its k-mesh is 2×2 shifted for structures and 3×3 shifted for energies, which are extrapolated from a Gaussian smearing of 0.2 eV. Each energy had a search for lower electronic states. rev-vdW-DF2's also tested for a magnet, and the other methods have spin only where it found one. In a bond or a structure the slab's atoms are marked (s) and the layer's (l), and z is from the slab's highest atom under the layer alone. Atoms count as bonded within 1.22 times the sum of their covalent radii plus 0.1 Å, and hollows of different stacking aren't told apart. Wavenumbers are with the slab held still, so by the reduced mass the stretch of a bond to one of its atoms is too low, by up to about half where that atom is much the lighter. The layer is held still too, so the stretch of a heavy atom's bond to one of its light atoms can be several times too low. The layer's copies are spectators, and whatever the equation names is added to them. Every structure has that same count, which stay whole on the slab but are arranged anew, and its energy is taken against the layer alone, as its own search arranged it, which needn't be the lowest way. What is added can squeeze the spectators into the rest of a small cell, which can cost more than on a wide face at this coverage. Only a metal atom that is added, bare or in a complex, may bond to spectators, and not if one of its ligands is their like. Any other bond to one counts as another species, and so as another step. Whether such a layer would form, or last at a process's temperature, isn't tested here.", "the_layer_alone_in_rev-vdW-DF2": {"copies_by_their_bonds": {"O to 3 Rh": 14}}, "known_errors": ["Against 9 binding energies of H, O and small molecules on Ru, Rh and Ir, derived from measurements, the mean absolute error was 0.33 eV (29% of the mean size) in rev-vdW-DF2, 0.49 (43%) in r²SCAN+rVV10, 0.33 (29%) in optB88-vdW and 0.29 (25%) in RPBE. In rev-vdW-DF2, all of them were too strong. RPBE's error is mostly that of NH₃ and two alkanes, which it binds too weakly or not at all. In rev-vdW-DF2, 7 differences between them of over 0.2 eV (0.61 on average) were 25% off, and 100% had the right sign. So rev-vdW-DF2 missed our pass mark (0.2 eV and 25%, with differences under 50% off and 85% right in sign). Trends between faces are barely tested. No measured case had a halogen, a precursor or a large ligand, or was on Mo or a compound.", "That check is of clean faces. Among spectators only two values were checked, water's binding among O on Ru and CO's barrier to burning among O on Rh (with 0.44 of a layer, against the measured 0.5), and the mean absolute error was 0.18 eV (20% of the mean size) in rev-vdW-DF2, 0.33 (37%) in r²SCAN+rVV10, 0.18 (21%) in optB88-vdW and 0.27 (30%) in RPBE. These are too few for a pass.", "A lower arrangement may exist. A fragment that is no step's reactant has seldom had such a start.", "Of 161 random states and tops on covered faces, a search twice as long from another seed found one lower by over 0.1 eV for 29 (18%), by 1.12 eV at most, and only a higher one for 25. It found one for 1 of the 2 that had none.", "In 14 random cases with no spin in the narrower cells, VASP's r²SCAN+rVV10 gave the saddles' heights over their two ends within 0.008 eV of this program's on average (1.0% of their mean size), and 0.04 eV at worst."], "search": "The learned potential PET-MAD relaxed 56 starts, and then 32 changes to the lowest. Some were set aside, as a spectator rose out of contact with the slab (31 starts); two spectators came within bonding distance (6 starts); it broke up (4 starts); it bonded to a spectator (1 start). Another learned potential relaxed the lowest again. DFT relaxed 2 of the proposed structures.", "reaction": "3 CH4(g) → CCHC* + 5.5 H2(g)", "its_energy_eV": {"covered": {"rev-vdW-DF2": 7.35, "r²SCAN+rVV10": 7.61, "optB88-vdW": 7.28, "RPBE": 8.73, "range": "1.45 eV, 19% of their mean size (0.33 eV without RPBE)", "signs": "agree"}, "clean": {"rev-vdW-DF2": 3.86, "r²SCAN+rVV10": 4.15, "optB88-vdW": 4.0, "RPBE": 4.9}}, "rise_from_the_clean_face_eV": {"rev-vdW-DF2": 3.5, "r²SCAN+rVV10": 3.47, "optB88-vdW": 3.28, "RPBE": 3.83, "range": "0.55 eV, 16% of their mean size (0.22 eV without RPBE)", "signs": "agree"}, "in_rev-vdW-DF2": {"bonded": "C to 3 Rh (×2)", "bonded_on_the_clean_face": "C to 3 Rh (×2); C to 1 Rh", "bonds_to_the_slab_Å": {"C1–Rh(s)": [1.89, 2.13, 2.14], "C4–Rh(s)": [1.97, 2.01, 2.04]}, "own_bonds_Å": {"C1–C2": 1.4, "C2–H3": 1.09, "C2–C4": 1.4}, "bader_charge_e": -0.29, "bader_charges_e": {"C1": -0.24, "C2": 0.04, "H3": 0.13, "C4": -0.23}, "work_function_eV": {"the_layer_alone": 6.72, "with_it": 6.05}, "wavenumbers_cm-1": "194 335 367 446 463 474 644 690 1049 1204 1322 3108", "to_the_nearest_spectators_Å": ["C4–O(l) 2.61", "C4–O(l) 2.63", "C1–O(l) 2.71"], "structure_Å": "C1 0.00 0.00 1.44; C2 -0.73 -0.91 2.22; H3 -0.97 -0.92 3.28; C4 -1.00 -1.81 1.18; Rh(s) 0.32 -1.25 -0.27; Rh(s) -1.00 0.97 -0.17; Rh(s) 1.46 0.91 0.67; Rh(s) -0.99 -3.51 0.18; Rh(s) -2.32 -1.26 -0.23; O(l) -3.60 -1.98 1.09; O(l) 1.62 -2.07 1.04; O(l) -1.08 2.47 1.11"}, "doubts": ["Some of these results are doubtful; see the notes after them."], "notes_on_the_results": {"doubts": ["CCHC*, with the layer, moves an atom of the slab by about 1.0 Å, so it doesn't simply lie on the face as that was cut.", "In rev-vdW-DF2 1 of 2 starts of CCHC* didn't stay as they were. The lowest of those became cyclo[CCCH]*, 0.07 eV below the given state, which may be short-lived."]}, "run_times": ["a search for a fragment's layers with the learned potential PET-MAD (84 atoms): 712 s on 16 vCPUs (AMD EPYC).", "anneals by molecular dynamics, and relaxations with a learned potential, and not DFT (78 atoms): 91 s on one shared H100.", "relaxations with a learned potential, and not DFT, 2 runs (78 to 82 atoms): 1 s each on one shared H100.", "rev-vdW-DF2 relaxation of a slab in our DFT code, 6 runs (78 to 82 atoms): 37 to 160 s each on 16 vCPUs (AMD EPYC, Intel Xeon).", "rev-vdW-DF2 single point on a slab in our DFT code, with a search for lower electronic states, 3 runs (78 to 82 atoms): 22 to 259 s each on 16 vCPUs (AMD EPYC).", "a search for a fragment's poses with the learned potential PET-MAD (68 atoms): 337 s on 16 vCPUs (AMD EPYC).", "a search for a fragment's poses among spectators with the learned potential PET-MAD (82 atoms): 415 s on 16 vCPUs (Intel Xeon).", "r²SCAN+rVV10 single point on a slab in our DFT code, with a search for lower electronic states, 2 runs (78 to 82 atoms): 115 to 607 s each on 16 vCPUs (AMD EPYC, Intel Xeon).", "optB88-vdW single point on a slab in our DFT code, with a search for lower electronic states, 2 runs (78 to 82 atoms): 40 to 88 s each on 16 vCPUs (AMD EPYC).", "RPBE single point on a slab in our DFT code, with a search for lower electronic states, 2 runs (78 to 82 atoms): 32 to 65 s each on 16 vCPUs (AMD EPYC).", "rev-vdW-DF2 force constants of an adsorbate by finite differences in our DFT code (82 atoms): 389 s on 16 vCPUs (AMD EPYC)."]}